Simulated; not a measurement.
{"formula": "Pb7Cl2F12", "space_group": "P-6", "property": "orbital make-up of the electronic states", "method": {"name": "r²SCAN, with Löwdin's projections of the states", "program": "our DFT code", "known_error": "In our tests on 61 crystals, our DFT code and VASP agreed within 0.05 eV on a centre and 1 point on a share nine times in ten, but another choice of orbitals often changes a share by 10 to 60% of itself, and typically moves a centre by 0.1 eV, or by 0.3 for an early metal's d and 0.7 for a metal's p."}, "notes": ["Our DFT code projects the states on free atoms' orbitals, made orthogonal by Löwdin's method, and our own script averages over energy, so counts and shares are approximate.", "A shell's centre is the mean energy of the middle 80% of its filled states, over all its element's atoms, and its marks are the means around their 10% and 90% points. Its count includes its share of the bonds, so a formally empty shell has one too.", "What a shell has below the lowest energy that is counted, as in the 2s bands of N, O and F, is left out, so its count can be short.", "Energies are from the valence-band top, and states are counted down to −12 eV, or −17 for Pb 6s. A shell may have gaps between its marks, so its centre is a mean and needn't be a level. Weight in a distant band can pull a mark far out, and the centre too.", "The shares of the highest filled and the lowest empty state are means over any states that are degenerate with them. Those within 0.3 eV can differ, since a flatter band nearby can outweigh that state.", "The rest of the states lies in shells that aren't named, such as most elements' outer s, or in no orbital, as between the atoms.", "These states are calculated without spin–orbit coupling, which would split Pb 6p.", "The remaining notes are on the crystal's structure and ground state.", "Without spin–orbit coupling, the gap in r²SCAN of a halide of Tl or Pb is typically about 10% too narrow.", "With spin–orbit coupling a gap in r²SCAN is usually too narrow, so it needn't be nearer the real one than the gap without."], "values": {"filled_shells": {"Pb 6s": {"electrons_per_atom": 1.9, "centre_eV": -4.72, "lower_mark_eV": -6.8, "upper_mark_eV": -0.4}, "Pb 6p": {"electrons_per_atom": 0.7, "centre_eV": -3.35, "lower_mark_eV": -4.2, "upper_mark_eV": -1.6}, "Cl 3p": {"electrons_per_atom": 5.5, "centre_eV": -1.2, "lower_mark_eV": -2.9, "upper_mark_eV": -0.3}, "F 2p": {"electrons_per_atom": 5.6, "centre_eV": -2.82, "lower_mark_eV": -4.7, "upper_mark_eV": -1.4}}, "shares_within_0.3_eV_of_the_valence_band_top_percent": {"Cl 3p": 36, "F 2p": 34, "Pb 6s": 28, "Pb 6p": 1, "the rest": 1}, "shares_within_0.3_eV_of_the_conduction_band_bottom_percent": {"Pb 6p": 77, "F 2p": 9, "Pb 6s": 2, "Cl 3p": 1, "the rest": 11}, "shares_of_the_highest_filled_state_percent": {"F 2p": 37, "Pb 6s": 31, "Cl 3p": 31, "the rest": 1}, "shares_of_the_lowest_empty_state_percent": {"Pb 6p": 76, "F 2p": 10, "Cl 3p": 1, "Pb 6s": 1, "the rest": 13}}, "structure": {"cell": {"a": 10.253, "c": 3.972}, "sites": [["Pb", "1a", 0, 0, 0], ["Pb", "3j", 0.4147, 0.1069, 0], ["Pb", "3k", 0.1132, 0.7143, 0.5], ["Cl", "1c", "1/3", "2/3", 0], ["Cl", "1f", "2/3", "1/3", 0.5], ["F", "3j", 0.1135, 0.278, 0], ["F", "3j", 0.432, 0.3836, 0], ["F", "3k", 0.0374, 0.4254, 0.5], ["F", "3k", 0.2073, 0.1302, 0.5]], "relaxed_in": "r²SCAN", "starting_structure": "a measured one from the Crystallography Open Database"}, "ground_state": {"method": "r²SCAN", "program": "our DFT code", "energy_above_hull_meV_per_atom": 0, "magnetic_order": "none"}, "run_times": {"this_property": ["Our DFT code, r²SCAN single point with density of states (21 atoms, 63 k-points, 686-point k-mesh for the density of states): 43 s on 16 vCPUs (AMD EPYC)."]}}